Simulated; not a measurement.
{"formula": "Cu3SeAt", "space_group": "Cm", "property": "electric field gradients and quadrupole couplings", "method": {"name": "r²SCAN+rVV10", "program": "dft", "known_error": "In our tests on 74 crystals, 83 quadrupole couplings of various elements lay typically 10% from the measured ones, and within 25% four times in five, though small ones can be far off."}, "notes": ["The gradients are for atoms at rest. Vzz is the tensor's principal value of largest size. A coupling is the size of eQVzz/h, for the isotope's tabulated quadrupole moment Q (Stone, IAEA, INDC(NDS)-0833, 2021). A site's number counts its element's sites in the structure's order.", "Spin–orbit coupling is left out, which can move the gradients at and beside At. In our tests it moved some heavy elements' by next to nothing, and Bi's in Bi₂Se₃ by over half.", "We haven't compared a gradient at At with measurement, so the known error doesn't cover it.", "The remaining notes are on the crystal's structure and ground state.", "Nearly all the compounds of At from which the hull is built are copies of like elements' compounds, so a missing competing phase is likelier than usual.", "Spin–orbit coupling, left out unless a result names it, is strong in At. In our r²SCAN tests it raised four astatides' formation energies by 0.2 eV per At atom, lowered KAtF₄'s by as much, and narrowed the astatides' gaps by up to 0.9 eV.", "The ground state's two gaps alone don't show whether spin–orbit coupling has inverted the bands.", "r²SCAN+rVV10 puts Cu's and Ag's filled d levels too high, so such a compound's gap is typically 0.6 to 1.1 eV too narrow, and can close."], "caution": "Some of these results are doubtful; see the notes after them.", "values": {"sites": {"Cu1": {"Vzz_1e21_V_per_m2": 4.86, "asymmetry": 0.46, "Vzz_axis": "along c", "isotope": "63Cu", "quadrupole_coupling_size_MHz": 25.8, "highest_NQR_line_MHz": 13.4}, "Cu2": {"Vzz_1e21_V_per_m2": 2.95, "asymmetry": 0.08, "Vzz_axis": "at 47° to its shortest bond (to Cu)", "isotope": "63Cu", "quadrupole_coupling_size_MHz": 15.7, "highest_NQR_line_MHz": 7.85}, "Cu3": {"Vzz_1e21_V_per_m2": -1.18, "asymmetry": 0.35, "Vzz_axis": "at 62° to its shortest bond (to Se)", "isotope": "63Cu", "quadrupole_coupling_size_MHz": 6.3, "highest_NQR_line_MHz": 3.21}, "Se": {"Vzz_1e21_V_per_m2": 4.67, "asymmetry": 0.06}, "At": {"Vzz_1e21_V_per_m2": 70.8, "asymmetry": 0.94}}}, "structure": {"cell": {"a": 7.467, "b": 3.963, "c": 7.086, "beta": 92.44}, "sites": [["Cu", "2a", 0, 0, 0], ["Cu", "2a", 0.3149, 0, 0.1015], ["Cu", "2a", 0.6296, 0, 0.2475], ["Se", "2a", 0.6872, 0, 0.9172], ["At", "2a", 0.3467, 0, 0.4748]], "relaxed_in": "r²SCAN+rVV10", "starting_structure": "a guess, made by putting other elements into another crystal's structure, with its cell estimated from like compounds, by learned potentials and a fit to DFT's volumes"}, "ground_state": {"method": "r²SCAN+rVV10", "program": "dft", "energy_above_hull_meV_per_atom": 37, "magnetic_order": "none"}, "notes_on_the_results": {"notes": ["By Löwdin's projections, Cu1's d orbitals hold 9.82 electrons, and dxy + dx²−y² − (dxz + dyz)/2 − dz² is −0.05, with z along the axis of Vzz; Cu2's d orbitals hold 9.84 electrons, and dxy + dx²−y² − (dxz + dyz)/2 − dz² is +0.01, with z along the axis of Vzz; Cu3's d orbitals hold 9.83 electrons, and dxy + dx²−y² − (dxz + dyz)/2 − dz² is −0.01, with z along the axis of Vzz. These counts move charge from anions to cations, so they compare only between sites with like neighbours, and to about 0.03 electron. A positive imbalance makes Vzz more positive, but uneven p orbitals, which aren't counted, often outweigh it.", "Where the asymmetry is near 1, Vzz's sign and axis say little.", "The remaining notes are on the crystal's structure and ground state.", "The crystal's relaxation began in space group P1 with 5 atoms in the primitive cell, and ended within 0.03 Å of the higher symmetry of space group Cm."]}, "run_times": {"this_property": ["r²SCAN+rVV10 single point with electric field gradients (5 atoms, 432 k-points): 24 s on 16 vCPUs (Intel Xeon).", "r²SCAN+rVV10 single point (5 atoms, 432 k-points): 43 s on 16 vCPUs (Intel Xeon).", "Together these used 18 vCPU-minutes."]}}